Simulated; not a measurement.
{"formula": "YMgZr2Ir4", "space_group": "R-3m", "property": "plasma frequency and Fermi velocity", "method": {"name": "r²SCAN", "program": "The DFT code and BoltzTraP2 26.3.1", "known_error": "In our tests on 28 metals, its plasma frequencies missed the measured ones by 13% in the median and were mostly too high, most of all in the magnets Fe and FeSn, at 1.7 and 2.6 times the measured."}, "notes": ["BoltzTraP2 interpolated the bands from 1030 irreducible k-points. The sums over the Fermi surface are at 300 K, without spin–orbit coupling. The plasma frequency is Drude's, unscreened. All electrons are taken to have one mean free path λ, which isn't calculated. Correlations that make electrons heavier are left out.", "These are the figures of the magnetic order that is given, and can change much with that order.", "The remaining notes are on the crystal's structure and ground state.", "The magnetic orders were compared without spin–orbit coupling, which is strong on Ir, and can change which is lowest."], "caution": "The crystal's structure or ground state is in some doubt; see the notes after the results.", "values": {"plasma_frequency_eV": 4.5, "rms_fermi_velocity_1e5_m_per_s": 6.04, "resistivity_times_mean_free_path_1e-16_ohm_m2": 15.6, "lowest_plasma_frequency_eV": 4.47, "highest_plasma_frequency_eV": 4.52, "resistivity_times_mean_free_path_along_best_axis_1e-16_ohm_m2": 15.5, "resistivity_times_mean_free_path_along_worst_axis_1e-16_ohm_m2": 15.8, "spin_polarisation_of_current_percent": 77}, "structure": {"cell": {"a": 4.623, "c": 22.914}, "sites": [["Y", "3a", 0, 0, 0], ["Mg", "3b", 0, 0, 0.5], ["Zr", "6c", 0, 0, 0.2449], ["Ir", "6c", 0, 0, 0.1258], ["Ir", "6c", 0, 0, 0.3779]], "relaxed_in": "r²SCAN", "starting_structure": "a calculated one from the Alexandria database"}, "ground_state": {"method": "r²SCAN", "program": "dft", "energy_above_hull_meV_per_atom": 79, "magnetic_order": "ferromagnetic"}, "notes_on_the_results": {"notes": ["The plasma frequency is 4.52 eV in the ab plane and 4.47 along c, with a root mean square of 4.50.", "The resistivity times λ is 15.5 × 10⁻¹⁶ Ω m² in the ab plane and 15.8 along c, with a harmonic mean of 15.6.", "The mean plasma frequency is 4.24 eV for the majority spin and 1.52 eV for the minority spin, which add in squares. In these sums the two spins have 0.28 and 0.10 states per eV and atom, with root-mean-square velocities of 6.62 and 3.97 × 10⁵ m/s. With one relaxation time, the current's spin polarisation is 77%, in favour of the majority spin.", "The remaining notes are on the crystal's structure and ground state.", "DFT often gives a metal weak moments that the real one lacks, so this one's may not be real.", "Spin–orbit coupling takes the ground state's density of states at the Fermi level from 0.39 to 0.51 per eV per atom."]}, "run_times": {"this_property": ["r²SCAN single point with band energies, 8 runs (8 atoms, 784 k-points, spin-polarised): from 17 s (bands at 58 k-points) to 46 s (bands at 320 k-points) on 16 vCPUs (Intel Xeon), summing to 4.1 min.", "BoltzTraP2, band interpolation and Boltzmann transport, 4 runs (8 atoms, 11 bands): from 9 s (58 irreducible k-points) to 13 s (1,030 irreducible k-points) on 4 vCPUs (Intel Xeon), summing to 42 s.", "Together these used 68 vCPU-minutes."]}}